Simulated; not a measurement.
{"material": "amorphous Ba₄₅Te₅₅ oxide", "nominal_atomic_percent": {"Ba": 17.65, "O": 60.78, "Te": 21.57}, "how_its_cells_were_made": "The learned potential PET-MAD-S 1.6 cooled 6 melts of about 102 atoms (starting temperature 3600 to 3900 K) at 78 to 86 K/ps, with its pressure corrected to DFT's, to 45% of their starting temperature, and then to 300 K in a few ps. VASP, in r²SCAN+rVV10 without spin, then relaxed each glass's atoms and volume at 0 K. Springs kept the hot anions from pairing. So fast a quench leaves more disorder than a real glass has, and the composition may really crystallise or unmix.", "cells": 6, "density": {"method": "The volume that VASP's r²SCAN+rVV10 gave after the learned potential's quench.", "known_error": "It was 4% from the measured density (root mean square) in 45 oxide glasses and dense films.", "g_per_cm3": 5.26}, "thermal_conductivity": {"method": "Calculated by the harmonic theory of Allen and Feldman, in r²SCAN+rVV10 without spin, by our plane-wave PAW DFT code. That relaxed each cell's atoms again at its volume, to 0.003 eV/Å, and found its force constants by perturbation theory, at 500 eV and Γ. They were interpolated to 4×4×4 wavevectors, with the long-ranged forces of the Born charges. A mode's diffusivity sums its couplings to the others by the heat flux, and we gave that sum's delta function a Gaussian's standard deviation of 0.62 to 0.65 meV, which is four spacings of the lower half of the modes. The modes have Bose–Einstein statistics, and the structure is frozen at every temperature. Anharmonicity, the long free paths of sound waves, any electrons' heat and a film's interfaces are left out.", "known_error": "It usually reads low, and it failed its check on films. For about 55 bulk oxide glasses at room temperature, it gave a median 0.8 of the measured value, and 0.65 to 1.1 for eight in ten. About a quarter of those were measured as diffusivities, which we multiplied by our own heat capacities. For 19 oxide and nitride films the median was 0.8 too, but that range was 0.5 to 1.6, and it predicted the changes between one laboratory's films no better than assuming none. In–Zn and In–Ga–Zn oxides read 0.45 to 0.75, and no oxide of Hf or Zr could be checked. Other temperatures are nearly unchecked, and the cold values can be much lower still, as Si₃N₄'s was at 100 K.", "numerical_tests": "In tests on three to fourteen oxide cells each, other k-points, a higher cutoff or HSE06 moved the value at 300 K by under 2%. Twice the atoms moved Al₂O₃'s by 2%, and SiO₂'s by −1 ± 8%. VASP's force constants, with our own sum, agreed within 3% in two cells.", "cautions": ["Some of these results are doubtful; see the notes after them."], "at_300_k_w_per_m_k": 0.369, "its_standard_error_over_the_cells": 0.01, "by_cell_at_300_k_w_per_m_k": {"1": 0.386, "2": 0.35, "3": 0.386, "4": 0.348, "5": 0.402, "6": 0.343}, "thermal_diffusivity_at_300_k_mm2_per_s": 0.211, "by_temperature_w_per_m_k": {"100 K": 0.269, "150 K": 0.311, "200 K": 0.337, "250 K": 0.356, "300 K": 0.369, "400 K": 0.387, "500 K": 0.396, "600 K": 0.403}, "notes_on_the_results": {"cautions": ["In cells 1, 2, 3 and 5, some interpolated modes away from Γ are imaginary, and are left out."]}}, "minimum_thermal_conductivity": {"method": "Cahill and Pohl's formula, for comparison, with the speeds of sound from Voigt's averages of VASP's r²SCAN+rVV10 elastic constants. For those a learned potential proposed how the ions follow a strain.", "known_error": "For about 75 oxides and nitrides, the value at 300 K was a median 1.0 times the measured one, and 0.7 to 1.6 for eight in ten. Such cells' Young's moduli average about a fifth under the measured ones, so the speeds are probably a tenth low.", "longitudinal_and_transverse_speeds_km_per_s": [2.89, 1.51], "at_300_k_w_per_m_k": 0.44, "at_high_temperature_w_per_m_k": 0.45}, "thermodynamics": {"method": "Our harmonic sums over the same r²SCAN+rVV10 modes of our DFT code, at constant volume.", "known_error": "They weren't checked against measurements. They leave out anharmonicity, expansion, the glass transition and the configurational entropy.", "heat_capacity_j_per_g_k": {"100 K": 0.198, "150 K": 0.25, "200 K": 0.286, "250 K": 0.313, "300 K": 0.332, "400 K": 0.358, "500 K": 0.372, "600 K": 0.381}, "vibrational_entropy_at_300_k_j_per_k_and_mole_of_atoms": 29.2, "zero_point_energy_mev_per_atom": 53.1}, "vibrations": {"method": "Our sums over the same harmonic r²SCAN+rVV10 modes and Allen–Feldman diffusivities of our DFT code, with the cells pooled. A participation ratio is 1 where all atoms share a mode's energy equally.", "known_error": "They weren't checked against measurements. In four cells of various glasses, VASP's wavenumbers agreed within about 5 cm⁻¹ (root mean square). So small a cell describes the lowest band poorly, and overstates a localised mode's participation ratio.", "columns": ["per cent of the modes", "their mean diffusivity in mm²/s", "per cent of the conductivity at 300 K", "their mean participation ratio at Γ", "per cent of the infrared intensity at Γ, by the Born charges of every cell"], "by_wavenumber_per_cm": {"0 to 50": [7.5, 0.474, 20.6, 0.3, 0.6], "50 to 100": [17.5, 0.304, 30.3, 0.34, 3.0], "100 to 150": [15.4, 0.21, 18.2, 0.37, 6.2], "150 to 200": [10.3, 0.147, 8.3, 0.32, 4.9], "200 to 250": [6.6, 0.115, 4.0, 0.2, 5.1], "250 to 300": [4.7, 0.086, 2.0, 0.14, 5.8], "300 to 350": [8.1, 0.129, 5.0, 0.22, 10.7], "350 to 400": [6.4, 0.161, 4.6, 0.21, 5.8], "400 to 450": [2.8, 0.076, 0.9, 0.1, 2.5], "450 to 500": [0.4, 0.019, 0.0, 0.02, 0.4], "500 to 550": [0.1, 0.208, 0.1, 0.02, 0.7], "550 to 600": [0.9, 0.097, 0.3, 0.03, 5.0], "600 to 650": [2.7, 0.1, 0.8, 0.06, 13.0], "650 to 700": [5.8, 0.144, 2.1, 0.14, 21.5], "700 to 750": [5.9, 0.153, 2.1, 0.16, 10.4], "750 to 800": [4.6, 0.09, 0.9, 0.1, 4.1], "800 to 850": [0.2, 0.007, 0.0, 0.02, 0.2]}}, "dielectric_response": {"method": "Perturbation theory in r²SCAN+rVV10 by our DFT code, on a shifted 2×2×2 mesh, with the ions' part from the harmonic modes at Γ. One soft mode can dominate that part in a cell, so these are medians over every cell.", "known_error": "These weren't themselves checked against measurements. In 356 oxide cells both constants were a median 2% above those of a method in VASP, whose static constant erred by about 25% against measured oxides. That one was 1.6 to 1.8 times too high for five of nine films with much La or Zr, and only 0.4 to 0.6 of the four highest measured constants, those of Nb₂O₅, SrTa₂O₆, LaLuO₃ and a bismuth borate.", "electronic_dielectric_constant": 3.54, "static_dielectric_constant": 16.5, "mean_born_charges_e": {"Ba": 2.78, "O": -1.89, "Te": 3.04}}, "run_times": ["r²SCAN+rVV10 relaxation, perturbation theory with a field and Allen–Feldman sums in our DFT code, 6 runs (102 atoms): 929 to 2,136 s each on 16 vCPUs (AMD EPYC)."]}